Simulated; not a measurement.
{"formula": "BaRuGa3", "space_group": "Pm-3m", "property": "orbital make-up of the electronic states", "method": {"name": "r²SCAN, with Löwdin's projections of the states", "program": "our DFT code", "known_error": "In our tests on 61 crystals, our DFT code and VASP agreed within 0.05 eV on a centre and 1 point on a share nine times in ten, but another choice of orbitals often changes a share by 10 to 60% of itself, and typically moves a centre by 0.1 eV, or by 0.3 for an early metal's d and 0.7 for a metal's p."}, "notes": ["Our DFT code projects the states on free atoms' orbitals, made orthogonal by Löwdin's method, and our own script averages over energy, so counts and shares are approximate.", "A shell's centre is the mean energy of the middle 80% of its filled states, over all its element's atoms, and its marks are the means around their 10% and 90% points. Its count includes its share of the bonds, so a formally empty shell has one too.", "Energies are from the Fermi level, and states are counted down to −12 eV, or −17 for Ba 5p, Ga 4s and Ga 4p. A shell may have gaps between its marks, so its centre is a mean and needn't be a level. Weight in a distant band can pull a mark far out, and the centre too.", "Densities of states are of both spins, and are converged to about 5%, except beside narrow peaks and in dips. Those at the Fermi level are averaged over about 0.1 eV, so beside a steep edge they take in its tail.", "The rest of the states lies in shells that aren't named, such as most elements' outer s, or in no orbital, as between the atoms. Most metals' empty p shells aren't projected on, so their neighbours' counts and shares take in part of that weight.", "The empty d shell of Ba is projected on for the shares, and not for the counts.", "The d shell of Ba is wide enough to take in part of the neighbours' states, so its weight at the Fermi level can be too high.", "These states are calculated without spin–orbit coupling, which would split Ba 5p."], "structure": {"cell": {"a": 4.833}, "sites": [["Ba", "1a", 0, 0, 0], ["Ru", "1b", 0.5, 0.5, 0.5], ["Ga", "3c", 0, 0.5, 0.5]], "relaxed_in": "r²SCAN", "starting_structure": "a calculated one from the Alexandria database"}, "values": {"filled_shells": {"Ba 5p": {"electrons_per_atom": 5.9, "centre_eV": -14.09, "lower_mark_eV": -14.2, "upper_mark_eV": -13.1}, "Ru 4d": {"electrons_per_atom": 7.5, "centre_eV": -3.06, "lower_mark_eV": -5.1, "upper_mark_eV": -1.8}, "Ga 4s": {"electrons_per_atom": 1.3, "centre_eV": -6.5, "lower_mark_eV": -8.2, "upper_mark_eV": -4.8}, "Ga 4p": {"electrons_per_atom": 2.1, "centre_eV": -2.94, "lower_mark_eV": -7.9, "upper_mark_eV": -0.7}}, "states_at_the_fermi_level_per_eV_per_atom": 0.56, "mean_states_per_eV_per_atom_in_ranges_from_the_fermi_level": {"−1.5 to 0 eV": 0.29, "−0.3 to 0 eV": 0.45, "0 to 0.3 eV": 0.42, "0 to 1.5 eV": 0.56}, "shares_at_the_fermi_level_percent": {"Ba 5d": 39, "Ru 4d": 30, "Ga 4p": 28, "the rest": 3}, "states_at_the_fermi_level_per_eV_per_atom_of_its_element": {"Ba 5d": 1.09, "Ru 4d": 0.84, "Ga 4s": 0.004, "Ga 4p": 0.26}}, "ground_state": {"method": "r²SCAN", "program": "our DFT code", "energy_above_hull_meV_per_atom": 0, "magnetic_order": "none"}, "notes_on_the_results": {"notes": ["Within 1.5 eV of the Fermi level the density of states, per eV and atom and averaged over about 0.1 eV, is highest (1.15) at +1.10 eV. Within 1.5 eV of the Fermi level it is lowest (0.17) at −0.90 eV."]}, "run_times": {"this_property": ["Our DFT code, r²SCAN single point with density of states, 2 runs (5 atoms, 8×8×8 k-mesh, 14×14×14 k-mesh for the density of states): 14 to 22 s each on 4 vCPUs (AMD EPYC).", "Of these, the runs added for the analysis of the shells (methods run: r²SCAN) used 88 vCPU-seconds.", "Of these, the runs added for the analysis of the Fermi level (methods run: r²SCAN) used 56 vCPU-seconds.", "A calculation may also rest on runs that weren't added for it."]}}